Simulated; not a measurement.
{"defect": "interstitial O", "place": "4.4 Å into the amorphous HfO₂ from interface 2, amorphous HfO₂ over amorphous Al₂O₃", "stack": "amorphous HfO₂ on amorphous Al₂O₃", "series": ["interstitial O in a stack of amorphous HfO₂ on amorphous Al₂O₃, by its depth at interface 2, amorphous HfO₂ over amorphous Al₂O₃"], "model": "The clean cell has 250 atoms and is 11.0 × 11.0 Å in the plane. It repeats 12 Å of amorphous HfO₂ and 11 Å of amorphous Al₂O₃, with no vacuum. The periodic stack has 12 Å of amorphous HfO₂ and 11 Å of amorphous Al₂O₃, with two abrupt interfaces and no hydrogen. Both glasses were melted and quenched together, with walls to keep their cations from mixing, on the learned potential NEP89, and then annealed on the learned potential PET-MAD, while a restraint kept the layers from polarising along the normal. This one was chosen from 8 that r²SCAN relaxed, by their energies, gaps, built-in fields and odd coordinations. r²SCAN aged it by keeping whichever of 210 local disturbances lowered it, and relaxed its atoms and its period at a fixed area. It is one model of many possible local structures.", "method": "Plane-wave PAW DFT in our DFT code, with waves that fade out about a cutoff of 510 eV and end at 561, the one k-point (¼, ¼, ¼) and 0.01 eV of Gaussian smearing. The meta-GGA r²SCAN and the screened hybrid HSE06 each relaxed all the atoms, at a fixed lattice. The learned potential PET-MAD, which knows no charge, relaxed 76 starts near this site and proposed 29 forms. Rough neutral single points, and then the relaxed states' orbitals, suggested which charges could be stable with the Fermi level between about 0.0 and 5.8 eV on HSE06's scale below. No charge past ±4 was tried, nor past ±2 in a cell that differs from the clean one only by an O atom or an added H. r²SCAN relaxed the likeliest forms, and some that were built by rule, with the charge +2, +1, 0, −1 or −2. In each charge that it held, it also relaxed any new form among the lowest two that another learned potential found from those forms and 32 or more distortions. That search had two rounds, whose starts and forms are counted together, repeats included. The second had more and other distortions, and handed up to twice as many forms to r²SCAN. HSE06 relaxed the lowest of them and further starts, with the charge +2, +1, 0, −1 or −2. Each charge's lowest state was then solved again, in every functional, with a free spin and a search for lower electronic states. A charge counts only if it stays at the defect. Its periodic images are removed by this study's own solution of Komsa and Pasquarello's model, with a Gaussian charge and a fitted dipole between layers of calculated permittivity, lined up at the far atoms. As a check, HSE06 relaxed each state again in a cell of twice the area, without that search. A layer's band edges are calculated apart, in the same functional on a k-mesh, and lined up by the potential at its inner atoms. They are the bulk material's, and lack a thin layer's confinement, though a monolayer's are those of the lone sheet. A crystal's have r²SCAN's shift from spin–orbit coupling, which nothing else has, and a glass's lie in the tails of its bands. No energy has vibrations or temperature.", "known_errors": "Against 10 measured levels of dangling bonds at Si and SiC under SiO₂, HSE06 was 0.58 eV off on average (28% of the gap). That failed our check, as it did no better between like cases than predicting no change. On Si its +1/0 levels were on average 0.31 eV too low (28%), and its 0/−1 levels 0.13 eV too high (12%). On SiC those of a C adatom over a second-layer C, which may not be the measured centre, were 2.01 eV too high (62%). Against 46 measured levels of main-group defects in bulk crystals, placed in the middle of such stacks' channels, HSE06 gave a value for 43, and was 0.13 eV off on average (7% of the gap). That missed our marks, but beat predicting no change between like cases. Against 24 measured levels of transition metals placed likewise, HSE06 was 0.18 eV off on average (13% of the gap). That passed our check. Against 9 measured levels in insulators, which are less surely assigned, HSE06 gave a value for 7, and was 0.54 eV off on average (8% of the insulator's calculated gap), mostly too low. That missed our marks, but beat predicting no change between like cases. Against 36 measured valence offsets at insulators, HSE06 was 0.73 eV off on average (36% of their size), mostly too low. That missed our marks, but beat predicting no change between like cases. HSE06's isotropic hyperfine couplings were a median of 22% from 9 measured ones. That missed our marks, but beat predicting no change between like cases. This stack's HSE06 barrier for electrons from amorphous HfO₂ into amorphous Al₂O₃, as a mean over its interfaces, is 0.35 eV (126%) under the difference of their measured barriers on Si, and has the opposite sign, so which side's band edge is the higher is probably wrong here. A 4×4 k-mesh moved r²SCAN's formation energies of seven defects by up to 0.03 eV (about 1%) in a stack on Si that is 12 Å wide, and a Si vacancy's by 0.18 eV (about 5%) in one of 11 Å. The search for forms had one round unless the method says two, and it can miss a lower one, above all in a glass. After one round, a harder search put some charge over 0.1 eV lower in r²SCAN in 18 of 70 random defects, by 0.55 eV on average (19% of those formation energies) and up to 1.3. After two, a third round did so in 8 of 50 others, by 0.47 eV on average (23% of those formation energies) and up to 1.0. A state with fewer than two unpaired electrons had our DFT code's light search for lower electronic states, and its standard one lowered none of 180 such states. In 139 defects, VASP's r²SCAN levels on the same structures differed by 0.02 eV on average (0.8% of the first layer's HSE06 gap).", "notes": ["In HSE06's charge −1 and −2 the atoms that have moved or rebonded reach nearly or right across the cell, so that form may need its own periodic images. A cell of twice the area gave no check of it.", "A level within about 1 eV of an edge of amorphous HfO₂ may be that of a carrier which the glass traps by itself, beside the defect.", "In HSE06 the valence band of amorphous Al₂O₃ reaches into the gap of amorphous HfO₂, to 0.26 eV, so a level or a Fermi level under that lies in that band.", "At a level outside the gap of amorphous HfO₂, one of the two charges would in time give its carrier to those bands. It stays at the defect here, since this thin cell's gap is wider or its own atoms hold it."], "conventions": "Edges, levels and orbitals count from each functional's own valence edge of amorphous HfO₂, where that layer comes nearest to the defect. A formation energy has the Fermi level there, and exchanges atoms with O₂ molecules. Atoms keep their numbers in the clean stack. The near atoms' places count from the defect's centre, with z across the layers. Each is at its periodic image nearest that, so a bond may cross the cell's edge. An IAO charge is an atom's charge in our DFT code's intrinsic atomic orbitals. A distortion includes any shift of whole layers against each other, which so small a cell can exaggerate.", "band_edges_eV": {"HSE06": {"amorphous HfO₂": {"valence": 0.0, "conduction": 5.55}, "amorphous Al₂O₃": {"valence": 0.26, "conduction": 5.7}}, "HISS": {"amorphous HfO₂": {"valence": 0.0, "conduction": 6.36}, "amorphous Al₂O₃": {"valence": 0.18, "conduction": 6.69}}, "TASK": {"amorphous HfO₂": {"valence": 0.0, "conduction": 5.32}, "amorphous Al₂O₃": {"valence": 0.34, "conduction": 6.46}}, "r²SCAN": {"amorphous HfO₂": {"valence": 0.0, "conduction": 4.44}, "amorphous Al₂O₃": {"valence": 0.36, "conduction": 4.73}}}, "lowest held charges as the Fermi level rises through the gap of amorphous HfO₂": {"HSE06": ["+1", "0", "−2"], "HISS": ["+2", "+1", "0", "−2"], "TASK": ["0", "−2"], "r²SCAN": ["0", "−2"]}, "charge_transition_levels": [{"charges": "+2/+1", "eV": {"HSE06": -0.06, "HISS": 0.32, "TASK": -1.02}, "against amorphous HfO₂": {"under the valence edge": ["HSE06", "TASK"], "in the gap": ["HISS"]}, "in_HSE06": {"both_charges_can_be_the_lowest": true, "mass_weighted_distortion_angstrom_root_u": 10.9, "note": "The two charges differ in their bonds, so the distortion and any relaxation energy include that rebonding, which may have a barrier.", "from the edges of amorphous HfO₂, eV": {"over_valence": -0.06, "under_conduction": 5.62}, "from the edges of amorphous Al₂O₃, eV": {"over_valence": -0.33, "under_conduction": 5.76}, "at the fixed atoms of charge +2": {"vertical_level_eV": 4.85, "relaxation_energy_eV": 4.92}, "eV in a cell of twice the area": -0.06}}, {"charges": "+1/0", "eV": {"HSE06": 0.71, "HISS": 1.15, "TASK": -0.1, "r²SCAN": -0.06}, "against amorphous HfO₂": {"in the gap": ["HSE06", "HISS"], "under the valence edge": ["TASK", "r²SCAN"]}, "in_HSE06": {"both_charges_can_be_the_lowest": true, "mass_weighted_distortion_angstrom_root_u": 12.8, "note": "The two charges differ in their bonds, so the distortion and any relaxation energy include that rebonding, which may have a barrier.", "from the edges of amorphous HfO₂, eV": {"over_valence": 0.71, "under_conduction": 4.84}, "from the edges of amorphous Al₂O₃, eV": {"over_valence": 0.45, "under_conduction": 4.99}, "at the fixed atoms of charge +1": {"vertical_level_eV": 2.58, "relaxation_energy_eV": 1.86}, "eV in a cell of twice the area": 0.69}}, {"charges": "0/−1", "eV": {"HSE06": 1.9, "HISS": 2.42, "TASK": 0.89, "r²SCAN": 0.82}, "against amorphous HfO₂": {"in the gap": ["HSE06", "HISS", "TASK", "r²SCAN"]}, "in_HSE06": {"both_charges_can_be_the_lowest": false, "mass_weighted_distortion_angstrom_root_u": 22.7, "note": "The two charges differ in their bonds, so the distortion and any relaxation energy include that rebonding, which may have a barrier.", "from the edges of amorphous HfO₂, eV": {"over_valence": 1.9, "under_conduction": 3.66}, "from the edges of amorphous Al₂O₃, eV": {"over_valence": 1.64, "under_conduction": 3.8}}}, {"charges": "0/−2", "eV": {"HSE06": 1.27, "HISS": 1.75, "TASK": 0.44, "r²SCAN": 0.43}, "against amorphous HfO₂": {"in the gap": ["HSE06", "HISS", "TASK", "r²SCAN"]}, "in_HSE06": {"both_charges_can_be_the_lowest": true, "mass_weighted_distortion_angstrom_root_u": 25.5, "note": "The two charges differ in their bonds, so the distortion and any relaxation energy include that rebonding, which may have a barrier.", "from the edges of amorphous HfO₂, eV": {"over_valence": 1.27, "under_conduction": 4.29}, "from the edges of amorphous Al₂O₃, eV": {"over_valence": 1.01, "under_conduction": 4.43}}}, {"charges": "−1/−2", "eV": {"HSE06": 0.64, "HISS": 1.07, "TASK": -0.01, "r²SCAN": 0.04}, "against amorphous HfO₂": {"in the gap": ["HSE06", "HISS", "r²SCAN"], "under the valence edge": ["TASK"]}, "in_HSE06": {"both_charges_can_be_the_lowest": false, "mass_weighted_distortion_angstrom_root_u": 5.1, "note": "The two charges differ in their bonds, so the distortion and any relaxation energy include that rebonding, which may have a barrier.", "from the edges of amorphous HfO₂, eV": {"over_valence": 0.64, "under_conduction": 4.92}, "from the edges of amorphous Al₂O₃, eV": {"over_valence": 0.38, "under_conduction": 5.06}, "at the fixed atoms of charge −1": {"vertical_level_eV": 2.24, "relaxation_energy_eV": 1.61}}}], "U = E(q+1) + E(q−1) − 2E(q), in eV, by q": {"+1": {"HSE06": 0.78, "HISS": 0.84, "TASK": 0.92}, "0": {"HSE06": 1.19, "HISS": 1.27, "TASK": 0.99, "r²SCAN": 0.88}, "−1": {"HSE06": -1.26, "TASK": -0.9, "r²SCAN": -0.78}}, "charge_states": [{"charge": "+2", "formation_energy_eV": {"HSE06": 0.25, "HISS": -0.62}, "in_HSE06": {"net_spin_moment_mu_B": 0, "atoms": [{"atom": "O251", "bonds_angstrom": {"O56": 1.43, "O111": 1.43, "Hf26": 2.153}, "bond_angles_degrees": [73.4, 74.3, 107.6], "iao_charge": 0.01}, {"atom": "Hf20", "bonds_angstrom": {"O61": 1.988, "O229": 2.105, "O43": 2.134, "O199": 2.144, "O92": 2.153, "O75": 2.17}}, {"atom": "O194", "bonds_angstrom": {"Hf5": 2.063, "Hf6": 2.074, "Hf14": 2.121}, "bond_angles_degrees": [103.3, 106.2, 150.2], "iao_charge": -0.76, "iao_charge_in_the_clean_stack": -0.77}], "new_bonds_angstrom": {"Hf9–O249": 2.82, "Hf26–O251": 2.15, "O56–O251": 1.43, "O111–O251": 1.43}, "broken_bonds_angstrom": {"Hf20–O194": 3.24}, "largest_move_of_a_host_atom_angstrom": {"within 5 Å": 0.56, "beyond": 0.17}, "localised_orbitals": [{"eV": 4.43, "spin": "both", "filling": 0.0, "share_on_the_near_atoms": 0.84, "largest_shares": {"O251": 0.27, "O56": 0.26, "O111": 0.12, "Hf5": 0.04}}], "included_correction_for_periodic_images_eV": 0.25, "near_atoms_angstrom": {"O249": [0.68, -0.02, 0.64], "O251": [-1.31, 0.08], "Hf7": [1.5, 1.08, -0.99], "Hf26": [-1.23, -0.31, 1.85], "O56": [-0.49, -2.24, 1.0], "O193": [0.35, -0.05, -2.48], "Hf5": [1.61, -1.9, 0.31], "O246": [-1.76, 1.51, 1.69], "O207": [2.56, -0.79, -1.21], "O114": [0.49, 2.85, 0.8], "O87": [-2.54, 0.0, -1.71], "O111": [-2.63, -1.49, 0.61], "O54": [-0.04, 0.33, 3.33], "O84": [3.03, 1.79, 0.11], "O52": [2.77, -1.24, 1.82], "O92": [0.76, -3.33, -0.99], "O102": [1.09, 2.92, -1.74], "O194": [-3.47, 1.65], "O75": [3.45, -2.91, -0.19], "Hf6": [-0.27, -4.44, 1.29], "Hf20": [2.51, -4.57, -1.23], "O43": [1.23, 5.3, 0.05], "O61": [1.51, -4.87, -2.92], "O229": [3.57, 4.64, -0.93], "Hf14": [2.43, -4.67, 3.15], "O199": [4.26, -4.2, -2.41]}}, "change of HSE06's formation energy in a cell of twice the area, eV": 0.01}, {"charge": "+1", "formation_energy_eV": {"HSE06": 0.19, "HISS": -0.3, "r²SCAN": 0.77}, "in_HSE06": {"net_spin_moment_mu_B": 1, "atoms": [{"atom": "O251", "bonds_angstrom": {"O111": 1.325, "Hf26": 2.173, "Hf37": 2.28}, "bond_angles_degrees": [73.0, 75.0, 147.3], "iao_charge": -0.13}, {"atom": "O111", "bonds_angstrom": {"O251": 1.325, "Hf26": 2.233, "Hf37": 2.277}, "bond_angles_degrees": [70.0, 73.2, 142.7], "iao_charge": -0.21, "iao_charge_in_the_clean_stack": -0.73}], "new_bonds_angstrom": {"Hf9–O249": 2.53, "Hf26–O251": 2.17, "Hf37–O251": 2.28, "O111–O251": 1.32}, "largest_move_of_a_host_atom_angstrom": {"within 5 Å": 0.67, "beyond": 0.24}, "hirshfeld_spins": {"O251": 0.52, "O111": 0.4}, "hyperfine_couplings_MHz": [{"atom": "O251", "isotope": "O-17", "isotropic": -50.0, "principal_values": [-250.7, 48.5, 52.3]}, {"atom": "O111", "isotope": "O-17", "isotropic": -37.7, "principal_values": [-190.0, 35.6, 41.3]}, {"atom": "O56", "isotope": "O-17", "isotropic": -4.4, "principal_values": [-14.5, 0.6, 0.8]}, {"atom": "O87", "isotope": "O-17", "isotropic": -1.7, "principal_values": [-8.9, 1.6, 2.1]}], "localised_orbitals": [{"eV": 1.89, "spin": "down", "filling": 0.0, "share_on_the_near_atoms": 0.98, "largest_shares": {"O251": 0.5, "O111": 0.39}}], "included_correction_for_periodic_images_eV": 0.07, "near_atoms_angstrom": {"O249": [0.82, 0.01, 0.83], "O251": [-1.61, -1.03, -0.12], "Hf7": [1.44, 1.11, -0.91], "Hf26": [-1.1, -0.52, 1.92], "O193": [0.26, -0.01, -2.39], "Hf5": [1.61, -1.92, 0.43], "O56": [-0.1, -2.23, 1.58], "O246": [-1.68, 1.4, 1.71], "O207": [2.44, -0.78, -1.16], "O114": [0.57, 2.71, 0.71], "O111": [-2.75, -1.14, 0.55], "O87": [-2.78, 0.08, -1.91], "O54": [-0.03, 0.31, 3.44], "O92": [0.63, -3.34, -0.85], "O84": [3.09, 1.81, 0.04], "O102": [1.08, 2.92, -1.8], "O52": [2.82, -1.41, 1.93], "Hf37": [-3.16, -1.92, -1.55]}}, "change of HSE06's formation energy in a cell of twice the area, eV": 0.02, "higher_forms_without_the_electronic_search": {"r²SCAN": [{"eV_higher": 0.57, "net_spin_moment_mu_B": 1, "new_bonds_angstrom": {"Hf8–O90": 2.29, "Hf10–O251": 2.69, "Hf26–O251": 2.15, "O246–O251": 1.36}}]}}, {"charge": "0", "formation_energy_eV": {"HSE06": 0.9, "HISS": 0.85, "r²SCAN": 0.7}, "in_HSE06": {"net_spin_moment_mu_B": 0, "atoms": [{"atom": "O251", "bonds_angstrom": {"O249": 1.457, "Hf7": 2.164, "Hf26": 2.354}, "bond_angles_degrees": [71.4, 95.3, 158.9], "iao_charge": -0.42}, {"atom": "Hf26", "bonds_angstrom": {"O111": 1.912, "O246": 2.023, "O56": 2.038, "O104": 2.054, "O54": 2.251, "O251": 2.354}, "iao_charge": 1.54, "iao_charge_in_the_clean_stack": 1.54}, {"atom": "O249", "bonds_angstrom": {"O251": 1.457, "Hf5": 2.154, "Hf7": 2.191, "Hf9": 2.39}, "bond_angles_degrees": [69.5, 85.6, 94.2, 100.7, 143.0, 145.7], "iao_charge": -0.41, "iao_charge_in_the_clean_stack": -0.8}], "new_bonds_angstrom": {"Hf7–O251": 2.16, "Hf9–O249": 2.39, "Hf26–O251": 2.35, "O249–O251": 1.46}, "broken_bonds_angstrom": {"Hf26–O249": 2.88}, "largest_move_of_a_host_atom_angstrom": {"within 5 Å": 0.96, "beyond": 0.21}, "included_correction_for_periodic_images_eV": 0.0, "near_atoms_angstrom": {"O251": [0.0, 0.0, 0.0], "O249": [1.16, 0.16, 0.86], "Hf7": [1.51, 1.11, -1.08], "Hf26": [-1.48, -0.58, 1.74], "Hf5": [1.59, -1.9, 0.38], "O56": [-0.15, -2.1, 1.48], "O193": [0.41, 0.05, -2.69], "O246": [-1.79, 1.42, 1.72], "O207": [2.47, -0.82, -1.25], "O114": [0.52, 2.79, 0.78], "O87": [-2.49, 0.11, -1.76], "O111": [-2.81, -1.26, 0.55], "O54": [-0.15, 0.27, 3.34], "O92": [0.65, -3.34, -0.87], "O84": [3.09, 1.86, 0.01], "O102": [1.1, 2.95, -1.81], "O52": [2.75, -1.39, 1.95], "Hf9": [1.9, -0.04, 3.13], "O104": [-2.36, -1.15, 3.5]}}, "change of HSE06's formation energy in a cell of twice the area, eV": 0.0, "higher_forms_without_the_electronic_search": {"r²SCAN": [{"eV_higher": 0.09, "net_spin_moment_mu_B": 0, "new_bonds_angstrom": {"Hf3–O86": 2.4, "Hf9–O249": 2.41, "Hf26–O251": 2.09, "Hf37–O251": 2.17, "Hf38–O87": 2.35, "O111–O251": 1.51}, "broken_bonds_angstrom": {"Hf38–O46": 3.14, "Hf38–O120": 3.09, "O86–Al161": 2.66, "Al144–O202": 2.74}}, {"eV_higher": 0.37, "net_spin_moment_mu_B": 0, "new_bonds_angstrom": {"Hf5–O251": 2.13, "Hf7–O251": 2.07, "Hf16–O249": 2.28, "Hf21–O249": 2.22, "Hf26–O251": 2.19, "O84–O249": 1.5}, "broken_bonds_angstrom": {"Hf5–O249": 3.55, "Hf26–O249": 4.52}}, {"eV_higher": 0.42, "net_spin_moment_mu_B": 0, "new_bonds_angstrom": {"Hf1–O251": 2.18, "Hf3–O199": 2.43, "Hf4–O251": 2.15, "Hf21–O51": 2.71, "Hf37–O219": 2.54, "O114–O251": 1.44}, "broken_bonds_angstrom": {"Hf1–O114": 3.0, "Hf4–O114": 2.92}}, {"eV_higher": 0.65, "net_spin_moment_mu_B": 0, "new_bonds_angstrom": {"Hf1–O251": 2.36, "Hf7–O251": 2.18, "Hf8–O90": 2.32, "O114–O251": 1.47}, "broken_bonds_angstrom": {"Hf1–O43": 2.83, "Hf7–O114": 3.16, "Hf20–O194": 3.0}}, {"eV_higher": 0.88, "net_spin_moment_mu_B": 0, "new_bonds_angstrom": {"Hf8–O90": 2.32, "Hf10–O251": 2.53, "Hf26–O251": 2.09, "O246–O251": 1.49}}]}}, {"charge": "−1", "formation_energy_eV": {"HSE06": 2.8, "HISS": 3.27}, "in_HSE06": {"net_spin_moment_mu_B": 1, "atoms": [{"atom": "O251", "bonds_angstrom": {"Hf37": 2.261, "Hf26": 2.262, "Hf7": 2.304}, "bond_angles_degrees": [92.1, 109.2, 156.9], "iao_charge": -0.55}, {"atom": "Hf3", "bonds_angstrom": {"O184": 2.032, "O175": 2.036, "O219": 2.096, "O46": 2.101, "O75": 2.175, "O86": 2.227, "O199": 2.823}, "iao_charge": 1.53, "iao_charge_in_the_clean_stack": 1.5}, {"atom": "O207", "bonds_angstrom": {"Hf7": 2.041, "Hf5": 2.049, "Hf18": 2.108}, "bond_angles_degrees": [101.9, 105.0, 136.1], "iao_charge": -0.74, "iao_charge_in_the_clean_stack": -0.77}, {"atom": "Hf7", "bonds_angstrom": {"O207": 2.041, "O102": 2.076, "O84": 2.115, "O249": 2.128, "O193": 2.208, "O114": 2.268, "O251": 2.304}, "iao_charge": 1.54, "iao_charge_in_the_clean_stack": 1.53}, {"atom": "O109", "bonds_angstrom": {"Al170": 2.022, "Hf30": 2.036, "Hf18": 2.089}, "bond_angles_degrees": [95.7, 96.2, 135.5], "iao_charge": -0.81, "iao_charge_in_the_clean_stack": -0.8}, {"atom": "Hf37", "bonds_angstrom": {"O184": 1.973, "O79": 2.004, "O111": 2.013, "O87": 2.049, "O251": 2.261, "O236": 2.29}, "iao_charge_in_the_clean_stack": 1.49}, {"atom": "O86", "bonds_angstrom": {"Hf25": 2.057, "Hf38": 2.08, "Hf3": 2.227}, "bond_angles_degrees": [95.9, 97.0, 101.7], "iao_charge": -0.76, "iao_charge_in_the_clean_stack": -0.82}, {"atom": "Hf38", "bonds_angstrom": {"O202": 1.99, "O219": 2.033, "O214": 2.079, "O86": 2.08, "O189": 2.194, "O120": 2.377}, "iao_charge": 1.59, "iao_charge_in_the_clean_stack": 1.6}], "new_bonds_angstrom": {"Hf3–O86": 2.23, "Hf6–O79": 2.51, "Hf7–O251": 2.3, "Hf8–O90": 2.25, "Hf9–O249": 2.17, "Hf26–O251": 2.26, "Hf37–O251": 2.26, "Hf40–O111": 2.28, "O109–Al170": 2.02}, "broken_bonds_angstrom": {"Hf3–O207": 3.17, "Hf7–O109": 3.29, "Hf37–O86": 3.16, "Hf38–O46": 2.95, "O86–Al161": 2.38}, "largest_move_of_a_host_atom_angstrom": {"within 5 Å": 0.99, "beyond": 0.6}, "hirshfeld_spins": {"O251": 0.67, "O87": 0.17}, "hyperfine_couplings_MHz": [{"atom": "O251", "isotope": "O-17", "isotropic": -53.9, "principal_values": [-283.2, 60.6, 60.9]}, {"atom": "O87", "isotope": "O-17", "isotropic": -40.6, "principal_values": [-106.0, -8.0, -7.9]}, {"atom": "O249", "isotope": "O-17", "isotropic": -22.9, "principal_values": [-54.5, -7.2, -7.1]}, {"atom": "O219", "isotope": "O-17", "isotropic": -3.4, "principal_values": [-10.8, 0.3, 0.3]}], "localised_orbitals": [{"eV": 1.95, "spin": "down", "filling": 0.0, "share_on_the_near_atoms": 0.92, "largest_shares": {"O251": 0.6, "O87": 0.16}}], "included_correction_for_periodic_images_eV": -0.05, "near_atoms_angstrom": {"O251": [-0.84, -0.31, -0.34], "O249": [0.9, -0.05, 1.16], "Hf7": [0.95, -0.71], "Hf26": [-1.15, -0.55, 1.89], "O207": [2.14, -0.73, -1.15], "Hf5": [1.7, -1.94, 0.45], "O193": [0.37, 0.2, -2.67], "O56": [-0.09, -2.32, 1.43], "O114": [0.43, 2.6, 0.71], "O246": [-1.83, 1.82], "Hf37": [-2.47, -1.8, -0.81], "O87": [-2.7, 0.05, -1.66], "O84": [2.9, 1.58, 0.09], "O111": [-2.67, -1.7, 1.19], "O102": [1.2, 2.75, -1.73], "O54": [-0.1, 0.32, 3.5], "O92": [0.82, -3.35, -0.93], "O52": [2.94, 1.9], "O236": [-1.55, -2.0, -2.9], "Hf18": [2.06, -0.89, -3.25], "O79": [-1.66, -3.63, -0.82], "O109": [2.93, 1.0, -3.41], "O75": [3.64, -2.81, -0.29], "O184": [-4.22, -2.71, -0.74], "Hf30": [2.23, 2.91, -3.57], "O175": [5.07, -0.79, 0.41], "O46": [3.89, -1.79, -3.09], "O214": [-3.51, 1.33, -3.86], "Hf3": [5.14, -1.7, -1.4], "O219": [-5.22, 0.14, -2.17], "O189": [-2.79, -0.9, -4.87], "O86": [-4.56, -2.15, -3.16], "Hf38": [-4.76, -0.31, -4.1], "Al170": [3.46, 0.83, -5.36], "O199": [4.31, -4.24, -2.33], "O202": [5.19, 1.15, -4.96], "Hf25": [5.04, -3.28, -4.17], "O120": [5.05, -1.76, -5.56]}}, "higher_forms_without_the_electronic_search": {"r²SCAN": [{"eV_higher": 0.28, "net_spin_moment_mu_B": 1, "new_bonds_angstrom": {"Hf5–O251": 2.49, "Hf7–O251": 2.14, "Hf9–O249": 2.11, "Hf26–O251": 2.21}, "broken_bonds_angstrom": {"Hf26–O249": 2.86}}]}}, {"charge": "−2", "formation_energy_eV": {"HSE06": 3.44, "HISS": 4.35}, "in_HSE06": {"net_spin_moment_mu_B": 0, "atoms": [{"atom": "O251", "bonds_angstrom": {"Hf37": 2.1, "Hf26": 2.152, "Hf7": 2.172}, "bond_angles_degrees": [96.2, 108.0, 154.7], "iao_charge": -0.81}, {"atom": "Hf3", "bonds_angstrom": {"O184": 2.022, "O175": 2.036, "O219": 2.077, "O46": 2.131, "O75": 2.179, "O86": 2.226}, "iao_charge": 1.53, "iao_charge_in_the_clean_stack": 1.5}, {"atom": "O207", "bonds_angstrom": {"Hf7": 2.039, "Hf5": 2.047, "Hf18": 2.102}, "bond_angles_degrees": [100.3, 106.0, 136.6], "iao_charge": -0.74, "iao_charge_in_the_clean_stack": -0.77}, {"atom": "Hf7", "bonds_angstrom": {"O207": 2.039, "O249": 2.119, "O102": 2.12, "O251": 2.172, "O193": 2.204, "O84": 2.226, "O114": 2.291}, "iao_charge": 1.54, "iao_charge_in_the_clean_stack": 1.53}, {"atom": "O109", "bonds_angstrom": {"Al170": 1.996, "Hf30": 2.03, "Hf18": 2.084}, "bond_angles_degrees": [96.6, 97.1, 135.3], "iao_charge": -0.81, "iao_charge_in_the_clean_stack": -0.8}, {"atom": "Hf37", "bonds_angstrom": {"O111": 2.032, "O79": 2.032, "O184": 2.042, "O87": 2.055, "O251": 2.1, "O236": 2.281}, "iao_charge_in_the_clean_stack": 1.49}, {"atom": "O86", "bonds_angstrom": {"Hf25": 2.055, "Hf38": 2.08, "Hf3": 2.226}, "bond_angles_degrees": [95.9, 96.5, 103.2], "iao_charge": -0.76, "iao_charge_in_the_clean_stack": -0.82}, {"atom": "Hf38", "bonds_angstrom": {"O202": 1.991, "O219": 2.007, "O214": 2.064, "O86": 2.08, "O189": 2.222, "O120": 2.459}, "iao_charge": 1.58, "iao_charge_in_the_clean_stack": 1.6}], "new_bonds_angstrom": {"Hf3–O86": 2.23, "Hf6–O79": 2.53, "Hf7–O251": 2.17, "Hf8–O90": 2.23, "Hf9–O249": 2.09, "Hf22–O53": 2.57, "Hf26–O251": 2.15, "Hf37–O251": 2.1, "Hf40–O111": 2.21, "O109–Al170": 2.0}, "broken_bonds_angstrom": {"Hf3–O207": 3.23, "Hf7–O109": 3.4, "Hf37–O86": 3.28, "Hf38–O46": 3.0, "O86–Al161": 2.33}, "largest_move_of_a_host_atom_angstrom": {"within 5 Å": 1.11, "beyond": 0.61}, "included_correction_for_periodic_images_eV": 0.0, "near_atoms_angstrom": {"O251": [-0.83, -0.35, -0.29], "Hf7": [0.93, 0.86, -0.67], "O249": [1.0, -0.05, 1.25], "Hf26": [-1.07, -0.54, 1.84], "O207": [2.11, -0.74, -1.13], "Hf5": [1.73, -1.95, 0.48], "O193": [0.35, 0.15, -2.67], "O114": [0.42, 2.59, 0.74], "O56": [0.0, -2.35, 1.53], "O246": [-1.82, 1.36, 1.87], "Hf37": [-2.36, -1.7, -0.81], "O84": [2.89, 1.56, 0.11], "O111": [-2.61, -1.72, 1.21], "O102": [1.15, 2.69, -1.72], "O87": [-2.89, -0.02, -1.87], "O54": [-0.07, 0.34, 3.52], "O92": [0.83, -3.35, -0.91], "O52": [2.98, -1.38, 1.93], "O236": [-1.53, -2.02, -2.91], "Hf18": [2.05, -0.92, -3.22], "O79": [-1.65, -3.6, -0.82], "O109": [2.91, 0.97, -3.42], "O75": [3.67, -2.82, -0.28], "O184": [-4.16, -2.66, -0.75], "Hf30": [2.2, 2.87, -3.54], "O175": [5.09, -0.8, 0.43], "O46": [3.87, -1.84, -3.07], "O214": [-3.54, 1.36, -3.92], "Hf3": [5.18, -1.7, -1.39], "O189": [-2.8, -0.91, -4.87], "O219": [-5.37, 0.16, -2.2], "O86": [-4.58, -2.16, -3.18], "Hf38": [-4.77, -0.29, -4.06], "Al170": [3.43, 0.8, -5.34], "O202": [5.16, 1.12, -4.98], "Hf25": [5.01, -3.29, -4.16], "O120": [5.0, -1.8, -5.56]}}}], "to_add_to_HSE06's_formation_energies_eV": {"with O from amorphous HfO₂ that is in equilibrium with the element Hf": 5.2}, "agreement_of_the_functionals": {"formation_energies_of_one_sign": "3 of 5"}, "run_times": ["r²SCAN relaxation in our DFT code, 19 runs (250 to 251 atoms): 68 to 810 s each on 16 vCPUs (AMD EPYC, AMD EPYC 9755, Intel Xeon, Intel Xeon 6975P-C).", "search of the defect's forms with the learned potential PET-MAD, 2 runs (251 atoms): 411 to 619 s each on 16 vCPUs (AMD EPYC).", "r²SCAN single point with a search for lower states in our DFT code (250 atoms): 233 s on 16 vCPUs (AMD EPYC).", "r²SCAN rough single points on the proposed forms in our DFT code, 6 runs (251 atoms): 81 to 409 s each on 16 vCPUs (AMD EPYC 9755, Intel Xeon, Intel Xeon 6975P-C).", "relaxations with a learned potential, and not DFT, 7 runs (251 atoms): 6 to 22 s each on one shared H100.", "r²SCAN relaxation in our DFT code, 8 runs (250 to 251 atoms): 13 to 28 s each on one H100.", "r²SCAN single point with a search for lower states in our DFT code, 4 runs (251 atoms): 14 to 21 s each on one H100.", "HSE06 relaxation in our DFT code (250 atoms): 497 s on 16 vCPUs (AMD EPYC).", "HSE06 single point with a search for lower states in our DFT code (250 atoms): 50 s on one H200.", "HSE06 relaxation in our DFT code, 11 runs (251 to 501 atoms): 20 to 142 s each on one H100.", "HSE06 single point with a search for lower states in our DFT code, 8 runs (251 atoms): 46 to 64 s each on one H100.", "HISS single point with a search for lower states in our DFT code, 5 runs (251 atoms): 65 to 118 s each on one H100.", "HISS single point with a search for lower states in our DFT code (250 atoms): 88 s on one H200.", "TASK single point with a search for lower states in our DFT code, 5 runs (251 atoms): 15 to 28 s each on one H100.", "TASK single point with a search for lower states in our DFT code (250 atoms): 205 s on 16 vCPUs (AMD EPYC).", "HSE06 relaxation in our DFT code (500 atoms): 27 s on one H200."]}